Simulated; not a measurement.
{"formula": "Al(TeO3)F", "space_group": "P2_1/c", "property": "relaxed structure and formation energy", "method": {"name": "r²SCAN", "program": "dft", "known_error": "On oxides and halides in our tests, it missed measured formation enthalpies by 0.07 eV per atom and volumes by 1% on average. Its competing phases and elements may have used one too. Put on one zero, their energies agreed within 0.13 meV per atom in nine of ten, but about one magnetic run in fifty ended in another state."}, "notes": ["A learned potential took the relaxation's first steps, and DFT finished it. No distortion of lower symmetry was looked for, except any that an order of spins or orbitals brings, so the crystal may be unstable against one.", "The values with spin–orbit coupling rest on a further run, with no atom moved. All the others leave it out.", "The hull is built from a list of measured and predicted phases of these elements, in the same method. Most of those were relaxed by a learned potential and then loosely by DFT, which in a few left the potential's cell as it was.", "A label such as O1 counts that element's sites, in the structure's order.", "The formation energy is relative to fcc Al, trigonal Te, O₂ molecules and F₂ molecules.", "Our list of phases has no other structure of this formula, so none was compared.", "The gap in r²SCAN is typically 20 to 30% too narrow, by our tests.", "With spin–orbit coupling a gap in r²SCAN is usually too narrow, so it needn't be nearer the real one than the gap without."], "structure": {"cell": {"a": 5.051, "b": 4.874, "c": 12.365, "beta": 106.39}, "sites": [["Al", "4e", 0.1043, 0.2466, 0.0669], ["Te", "4e", 0.3225, 0.1925, 0.8316], ["O", "4e", 0.0752, 0.0758, 0.696], ["O", "4e", 0.1102, 0.0627, 0.9296], ["O", "4e", 0.4507, 0.1245, 0.1504], ["F", "4e", 0.226, 0.5596, 0.0105]], "relaxed_in": "r²SCAN", "before_relaxation": {"source": "a guess, made by putting other elements into another crystal's structure, and relaxing or resizing it with learned potentials", "space_group": "P2_1/c", "cell": {"a": 5.03, "b": 4.879, "c": 12.346, "beta": 106.28}, "sites": [["Al", "4e", 0.102, 0.2461, 0.0669], ["Te", "4e", 0.3237, 0.1961, 0.8305], ["O", "4e", 0.0706, 0.0753, 0.6957], ["O", "4e", 0.1134, 0.0618, 0.9307], ["O", "4e", 0.4478, 0.1249, 0.1534], ["F", "4e", 0.2279, 0.5586, 0.0114]]}}, "values": {"formation_energy_eV_per_atom": -2.344, "energy_above_hull_meV_per_atom": 0, "cohesive_energy_eV_per_atom": 4.89, "band_gap_eV": 4.61, "gap_is_direct": true, "least_direct_gap_eV": 4.61, "density_g_per_cm3": 5.04, "volume_Å3_per_atom": 12.17, "magnetic_order": "none", "formation_energy_with_spin_orbit_eV_per_atom": -2.334, "band_gap_with_spin_orbit_eV": 4.5, "least_direct_gap_with_spin_orbit_eV": 4.51, "dimensions_of_bonding": 3, "is_polar": false, "nearest_neighbours_Å": {"Al–F": 1.85, "Al–O": 1.86, "Te–O": 1.87}, "neighbours": {"Al": "2 F at 1.85 and 1.92 Å and 4 O (3 at 1.86 and 1 at 1.93 Å) [AlF₂O₄ octahedron, angles 75 to 101°]", "Te": "3 O (1 at 1.87, 1 at 1.90 and 1 at 1.94 Å) [TeO₃ trigonal pyramid]", "O1": "1 Al at 1.86 Å and 1 Te at 1.87 Å (Al–O–Te 116°)", "O2": "2 Al at 1.86 and 1.93 Å and 1 Te at 1.94 Å", "O3": "1 Al at 1.86 Å and 1 Te at 1.90 Å (Al–O–Te 140°)", "F": "2 Al at 1.85 and 1.92 Å (105° apart)"}, "shortest_distances_of_other_pairs_Å": {"Al–Al": 2.94}, "lowest_mixture_of_other_formulas": [{"formula": "Al2Te4O11", "space_group": "P2_1/c", "share_of_atoms": 0.567, "formation_energy_eV_per_atom": -1.728, "structure_is_from": "the Materials Project"}, {"formula": "AlF3", "space_group": "R-3c", "share_of_atoms": 0.222, "formation_energy_eV_per_atom": -3.87, "structure_is_from": "the Materials Project"}, {"formula": "Al2TeO6", "space_group": "P4_2/mnm", "share_of_atoms": 0.2, "formation_energy_eV_per_atom": -2.38, "structure_is_by_analogy": true}, {"formula": "Te", "share_of_atoms": 0.011}], "energy_above_that_mixture_meV_per_atom": -29}, "notes_on_the_results": {"notes": ["Through its 4 O and 2 F, Al shares edges with 2 Al, and corners with 4 Te. Through its 3 O, Te shares corners with 4 Al.", "The relaxed crystal is itself among the listed phases, one built by analogy with a form of GaTeO₃F.", "No moments survive from a start with parallel spins.", "The band gap is direct, at a point near k = (0, 0.42, 0). Here k is in the reciprocal axes of the conventional cell."]}, "run_times": {"relaxation_and_ground_state": ["The learned potential PET-MAD, first guess at the structure, which DFT may not use (24 atoms): 14 s on 4 vCPUs (AMD EPYC).", "r²SCAN single point, 2 runs (24 atoms): 10 s (24 k-points) and 21 s (32 k-points, spin-polarised) on 4 vCPUs (AMD EPYC).", "r²SCAN single point (24 atoms, 120 k-points): 10 s on 16 vCPUs (AMD EPYC).", "r²SCAN relaxation (24 atoms, 32 k-points, 8 steps): 13 s on 16 vCPUs (AMD EPYC).", "r²SCAN single point with band energies, 2 runs (24 atoms, 32 k-points): 7 s (bands at 36 k-points) and 15 s (bands at 84 k-points) on 16 vCPUs (AMD EPYC).", "r²SCAN single point with band energies (24 atoms, 32 k-points, bands at 20 k-points): 18 s on 4 vCPUs (AMD EPYC).", "r²SCAN+SOC single point with band energies, 2 runs (24 atoms, 24 k-points): 14 s (with a search for the band edges over many further k-points) and 16 s (bands at 17 k-points) on 16 vCPUs (AMD EPYC).", "Together these used 24 vCPU-minutes."]}}